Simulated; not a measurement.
{"formula": "Na2Tl2P2Se6", "space_group": "C2/m", "property": "Bader charges", "method": {"name": "r²SCAN+rVV10, with Bader's analysis of the density", "program": "our DFT code", "known_error": "In our tests on over 100 crystals, our DFT code's and VASP's mean charges of an element differed by 0.01 e in the median, and by about 0.3 e at most, in perchlorates, where our DFT code's match a calculation with all the electrons."}, "notes": ["Sites are numbered by element in the order of the structure's list, and are given only where an element's atoms differ by 0.05 e or more.", "A Bader charge is not an oxidation state: in a salt it's usually smaller, and in an alloy it also counts how the atoms share the space.", "Our own script averages the atoms' charges, and gives any maximum of the density on a bond between two like atoms of a non-metal or metalloid to those atoms.", "The values leave out spin–orbit coupling.", "The remaining notes are on the crystal's structure and ground state.", "The gap in r²SCAN+rVV10 is typically 20 to 30% too narrow, by our tests."], "values": {"mean_charges_e": {"Na": 0.84, "Tl": 0.55, "P": 0.41, "Se": -0.6}, "charges_of_unlike_sites_e": {"Se1": -0.64, "Se2": -0.58}, "mean_basin_volumes_Å3": {"Na": 11.0, "Tl": 35.1, "P": 14.8, "Se": 35.7}}, "structure": {"cell": {"a": 11.962, "b": 7.283, "c": 7.827, "beta": 93.78}, "sites": [["Na", "4g", 0, 0.2366, 0], ["Tl", "4i", 0.3481, 0, 0.3311], ["P", "4i", 0.0221, 0, 0.3622], ["Se", "4i", 0.1358, 0, 0.7942], ["Se", "8j", 0.1218, 0.2491, 0.3279]], "relaxed_in": "r²SCAN+rVV10", "starting_structure": "a calculated one from the Alexandria database"}, "ground_state": {"method": "r²SCAN+rVV10", "program": "our DFT code", "energy_above_hull_meV_per_atom": 69, "magnetic_order": "none"}, "run_times": {"this_property": ["Our DFT code, r²SCAN+rVV10 single point with Bader charges (12 atoms, 128 k-points): 16 s on 16 vCPUs (Intel Xeon)."]}}